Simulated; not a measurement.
{"step": "MoF5* → MoF4* + F*", "covered_by": "CH3*, 8 in the cell, or 5.9 a nm²", "face": "Mo₃Si(110)", "about": "Part of a network of reactions for the thermal atomic layer deposition of Mo3Si on itself. The slab was cut from the crystal at rev-vdW-DF2's lattice (a = 4.891 Å), and is 6.7 Å thick, with its lowest 44% of atoms held and Si outermost. In rev-vdW-DF2 it had the lowest surface energy of 15 endings of 5 low-index faces that aren't polar, each in its smallest cell, at chemical potentials midway between those of the film's equilibria with its two neighbouring solids. In rev-vdW-DF2's tests of this slab with Cl, CO and an adatom, a finer k-mesh than the energies' moved an energy of adsorption by up to 0.008 eV (0.5%), a wider cell (where the site was the same) by 0.005 eV (0.3%), and more held layers by 0.05 eV (3.1%), where the percentages are of those energies' mean size.", "method": "Plane-wave PAW DFT in our DFT code. rev-vdW-DF2 made the structures and vibrations, from starts that learned potentials proposed, and r²SCAN+rVV10, optB88-vdW and RPBE are single points on those structures. optB88-vdW is close kin to rev-vdW-DF2, so their agreement shows little. RPBE has no dispersion, so it binds large fragments too weakly, to the slab and to each other. A star marks what is adsorbed. Energies are electronic, with no zero-point energy unless they say so. PET-MAD ran with D3 dispersion. The slab is Mo48Si24, with its lowest 32 atoms held, in a cell of 1.35 nm² by 22.5 Å, with a dipole correction. Its k-mesh is 2×2 shifted for structures and 3×3 shifted for energies, which are extrapolated from a Gaussian smearing of 0.2 eV. Each energy had a search for lower electronic states. rev-vdW-DF2's also tested for a magnet, and the other methods have spin only where it found one. In a bond or a structure the slab's atoms are marked (s) and the layer's (l), and z is from the slab's highest atom under the layer alone. Atoms count as bonded within 1.22 times the sum of their covalent radii plus 0.1 Å, and hollows of different stacking aren't told apart. Wavenumbers are with the slab held still, so by the reduced mass the stretch of a bond to one of its atoms is too low, by up to about half where that atom is much the lighter. The layer is held still too, so the stretch of a heavy atom's bond to one of its light atoms can be several times too low. The layer's copies are spectators, and whatever the equation names is added to them. Every structure has that same count, which stay whole on the slab but are arranged anew, and its energy is taken against the layer alone, as its own search arranged it, which needn't be the lowest way. What is added can squeeze the spectators into the rest of a small cell, which can cost more than on a wide face at this coverage. Only a metal atom that is added, bare or in a complex, may bond to spectators, and not if one of its ligands is their like. Any other bond to one counts as another species, and so as another step. Whether such a layer would form, or last at a process's temperature, isn't tested here. Each reactant and product is at its lowest found, in a cell of its own with the whole layer. But MoF5* was sought by landing the free molecule, so a lower form may lie behind a barrier. A path may pass through such a form, and the values still count from the given one.", "the_layer_alone_in_rev-vdW-DF2": {"copies_by_their_bonds": {"C to 1 Si": 8}}, "search": "The learned potential PET-MAD began 18 scans and 40 guesses with the bonds half made, tried tops in 64 further arrangements of the spectators, and refined the lowest. DFT tried 1 of its lowest paths, and a lower one may exist. Moves between sites, of the spectators too, are taken to be faster than the step.", "known_errors": ["Against 15 barriers of small molecules on Ru, Rh, Ir and NiAl, derived from measurements (three are those of functionals that match molecular beams, one of them RPBE), the mean absolute error was 0.41 eV (46% of the mean size) in rev-vdW-DF2, 0.50 (55%) in r²SCAN+rVV10, 0.35 (39%) in optB88-vdW and 0.16 (18%) in RPBE. On average rev-vdW-DF2 put the 7 from the gas 0.56 eV (77%) too low, the 5 splittings on the surface 0.29 eV (31%) too low and the 3 recombinations 0.28 eV (22%) too high. In rev-vdW-DF2, 29 differences between them of over 0.2 eV (0.87 on average) were 58% off, and 86% had the right sign. So rev-vdW-DF2 missed our pass mark (0.2 eV and 25%, with differences under 50% off and 85% right in sign). RPBE met it. Trends between faces are barely tested. No measured case had a halogen, a precursor or a large ligand, or was on Mo or a silicide.", "In all 26 whole reactions that were checked against tabulated enthalpies (of metal halides, carbonyls and RuO₄), all four methods put the way from the gaseous precursor to the film too far uphill, by a mean 1.6 to 1.9 eV a molecule (47% to 57% of the mean size). Their spread doesn't show this error, and how it's shared among the steps is unknown.", "That check is of clean faces. Among spectators only two values were checked, water's binding among O on Ru and CO's barrier to burning among O on Rh (with 0.44 of a layer, against the measured 0.5), and the mean absolute error was 0.18 eV (20% of the mean size) in rev-vdW-DF2, 0.33 (37%) in r²SCAN+rVV10, 0.18 (21%) in optB88-vdW and 0.27 (30%) in RPBE. These are too few for a pass.", "A lower arrangement may exist. A fragment that is no step's reactant has seldom had such a start.", "Of 161 random states and tops on covered faces, a search twice as long from another seed found one lower by over 0.1 eV for 29 (18%), by 1.12 eV at most, and only a higher one for 25. It found one for 1 of the 2 that had none.", "In 14 random cases with no spin in the narrower cells, VASP's r²SCAN+rVV10 gave the saddles' heights over their two ends within 0.008 eV of this program's on average (1.0% of their mean size), and 0.04 eV at worst."], "outcome": "The top is a saddle that was converged on DFT's forces, with a negative curvature along its mode. DFT relaxations from its two sides gave the structures before and after it. Those could stop at 0.05 eV/Å, so either may be a shelf and no true minimum.", "top_above_the_reactants_eV": {"covered": {"rev-vdW-DF2": 0.32, "r²SCAN+rVV10": 0.55, "optB88-vdW": 0.35, "RPBE": 0.42, "range": "0.23 eV, 56% of their mean size (0.23 eV without RPBE)"}, "clean": {"rev-vdW-DF2": 0.21, "r²SCAN+rVV10": 0.23, "optB88-vdW": 0.21, "RPBE": 0.12}}, "top_above_the_free_molecule_eV": {"covered": {"rev-vdW-DF2": -1.67, "r²SCAN+rVV10": -1.97, "optB88-vdW": -1.77, "RPBE": 0.78, "range": "2.75 eV, 178% of their mean size (0.30 eV without RPBE)", "signs": "differ, but only by RPBE's"}, "clean": {"rev-vdW-DF2": -2.69, "r²SCAN+rVV10": -2.9, "optB88-vdW": -2.7, "RPBE": -1.36}}, "rise_of_the_top_from_the_clean_face_eV": {"rev-vdW-DF2": 1.02, "r²SCAN+rVV10": 0.92, "optB88-vdW": 0.93, "RPBE": 2.15, "range": "1.23 eV, 98% of their mean size (0.10 eV without RPBE)", "signs": "agree"}, "entrance": "PET-MAD pressed the molecule through the layer onto the slab and lifted it off in several ways, and DFT relaxed only the highest point of the lowest one or two, with the height of its centre held and springs that keep its bonds from stretching far, which can raise it. A point whose layer then moved by over 0.8 Å is passed over, so the easiest way in may be lower. It lay 4.8 Å from the slab, and at -0.42 eV against the free molecule in rev-vdW-DF2. So no clear barrier over the gas was seen, but the potential may hide one further in. The layer moved by up to 0.8 Å in that relaxation, so a point further in may lie higher.", "rates": {"about": "By transition-state theory, at kT/h over the highest in free energy of the top and the two sides, with no tunnelling, diffusion or count of equivalent paths. Where two fragments meet, a constant is per site, and is to be multiplied by both coverages. The adsorbate's atoms vibrate harmonically on a rigid slab, with imaginary modes and those under 50 cm⁻¹ raised to that, which understates the entropy of what is loosely bound. They leave out the layer's own vibrations and the entropy of its arrangements. The products apart have no energy here, so no rise to them is counted.", "°C": [200, 300, 400], "forward": {"rev-vdW-DF2_zero_point_change_to_the_top_eV": -0.02, "rev-vdW-DF2_prefactor_over_the_top_at_300_°C_per_s": "7.5e+12", "log10_rate_constant_per_s": {"rev-vdW-DF2": [9.7, 10.3, 10.7], "r²SCAN+rVV10": [7.3, 8.3, 9.0], "optB88-vdW": [9.3, 10.0, 10.4], "RPBE": [8.6, 9.4, 9.9], "range": [2.4, 2.0, 1.7], "range_without_RPBE": [2.4, 2.0, 1.7]}}, "from_the_gas": {"about": "Of an ideal gas that is trapped at every collision, and then either leaves or takes this step, on 15 sites a nm². It assumes a free way to where the path begins, which may be a ready hole in the layer, so the real chance may be orders of magnitude lower.", "collisions_per_site_and_s_at_10_Pa": [5800.0, 5300.0, 4900.0], "log10_chance_per_collision_if_the_way_in_is_free": {"rev-vdW-DF2": [0.0, 0.0, 0.0], "r²SCAN+rVV10": [0.0, 0.0, 0.0], "optB88-vdW": [0.0, 0.0, 0.0], "RPBE": [-15.7, -14.1, -12.9], "range": [15.7, 14.1, 12.9], "range_without_RPBE": [0.0, 0.0, 0.0]}}}, "in_rev-vdW-DF2": {"apart": {"MoF5*": "Mo to 3 Mo and 1 Si; F to 1 Mo (×3); F to 1 Si"}, "along_the_path": {"before": {"eV_against_the_top_on_the_structures_mesh": -0.23, "parting_Mo1–F6_Å": 2.17, "bonded": "Mo to 3 Mo and 1 Si; F to 1 Mo (×3); F to 1 Si"}, "top": {"eV_against_the_top_on_the_structures_mesh": 0.0, "parting_Mo1–F6_Å": 2.68, "bonded": "Mo to 3 Mo and 1 Si; F to 1 Mo (×3); F to 1 Si"}, "after": {"eV_against_the_top_on_the_structures_mesh": -0.47, "parting_Mo1–F6_Å": 3.0, "bonded": "Mo to 4 Mo and 1 Si; F to 1 Mo (×2); F to 1 Mo and 1 Si; F to 1 Si"}}, "at_the_top": {"bonds_to_the_slab_Å": {"Mo1–Si(s)": [2.42], "Mo1–Mo(s)": [2.48, 2.9, 3.08], "F2–Mo(s)": [2.1], "F4–Mo(s)": [2.1], "F5–Mo(s)": [2.2], "F6–Si(s)": [1.69]}, "own_bonds_Å": {"Mo1–F2": 2.1, "Mo1–F3": 1.92, "Mo1–F4": 2.06, "Mo1–F5": 2.08}, "bader_charge_e": -2.1, "bader_charges_e": {"Mo1": 1.42, "F2": -0.68, "F3": -0.62, "F4": -0.67, "F5": -0.68, "F6": -0.85}, "work_function_eV": {"the_layer_alone": 4.34, "with_it": 4.94}, "wavenumbers_cm-1": "86i 97 104 141 156 174 176 181 217 237 294 325 347 394 432 455 526 583", "to_the_nearest_spectators_Å": ["F2–H(l) 2.15", "F6–H(l) 2.31", "F4–H(l) 2.50"], "structure_Å": "Mo1 0.00 0.00 1.20; F2 1.51 -1.45 1.39; F3 0.06 0.26 3.10; F4 -1.85 0.86 1.44; F5 1.71 1.18 1.33; F6 -1.42 -2.23 1.63; Mo(s) -2.15 0.65 -0.64; Mo(s) 1.52 -1.94 -0.65; Mo(s) 0.97 1.21 -0.75; Si(s) -1.10 -1.81 0.02; H(l) 3.40 -0.72 2.12; H(l) -0.47 -4.26 2.20; H(l) -3.88 2.00 2.34"}}, "notes": ["Past the top further bonds part, to give MoF3* + 2 F*, so the path doesn't end at the equation's products.", "In RPBE the reactant lies above the free molecule at this structure, so barriers and rates from that state mean little there."], "doubts": ["Some of these results are doubtful; see the notes after them."], "notes_on_the_results": {"doubts": ["In rev-vdW-DF2 1 of 4 starts of MoF5* on the clean face didn't stay as they were. The lowest of those became MoF4* + F*, 0.06 eV above the given state, which may be short-lived.", "The top, with the layer, moves an atom of the slab by about 0.88 Å, so it doesn't simply lie on the face as that was cut."]}, "run_times": ["a search for a fragment's layers with the learned potential PET-MAD (168 atoms): 8,028 s on 16 vCPUs (AMD EPYC).", "anneals by molecular dynamics, and relaxations with a learned potential, and not DFT (104 atoms): 115 s on one shared H100.", "relaxations with a learned potential, and not DFT (104 atoms): 2 s on one shared H100.", "rev-vdW-DF2 relaxation of a slab in our DFT code, 5 runs (104 atoms): 123 to 548 s each on 16 vCPUs (AMD EPYC, Intel Xeon).", "rev-vdW-DF2 single point on a slab in our DFT code, with a search for lower electronic states, 3 runs (104 to 110 atoms): 28 to 1,597 s each on 16 vCPUs (AMD EPYC, Intel Xeon).", "a search for a fragment's poses with the learned potential PET-MAD (78 atoms): 1,354 s on 16 vCPUs (AMD EPYC).", "a search for a step's saddles with the learned potential PET-MAD, 2 runs (78 to 110 atoms): 873 to 2,696 s each on 16 vCPUs (AMD EPYC, Intel Xeon).", "a search for a fragment's poses among spectators with the learned potential PET-MAD (110 atoms): 881 s on 16 vCPUs (Intel Xeon).", "rev-vdW-DF2 search for a saddle and its ends in our DFT code, with the learned potential PET-MAD choosing the steps (110 atoms): 1,796 s on 16 vCPUs (Intel Xeon).", "r²SCAN+rVV10 single point on a slab in our DFT code, with a search for lower electronic states, 2 runs (104 to 110 atoms): 195 to 546 s each on 16 vCPUs (AMD EPYC, Intel Xeon).", "optB88-vdW single point on a slab in our DFT code, with a search for lower electronic states, 2 runs (104 to 110 atoms): 70 to 90 s each on 16 vCPUs (AMD EPYC, Intel Xeon).", "RPBE single point on a slab in our DFT code, with a search for lower electronic states, 2 runs (104 to 110 atoms): 63 to 85 s each on 16 vCPUs (AMD EPYC, Intel Xeon).", "rev-vdW-DF2 force constants of an adsorbate by finite differences in our DFT code (110 atoms): 1,015 s on 16 vCPUs (Intel Xeon)."]}